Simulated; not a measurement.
{"formula": "Y2ZnTe4", "space_group": "Pnma", "property": "relaxed structure and formation energy", "method": {"name": "r²SCAN+rVV10", "program": "dft"}, "notes": ["A learned potential took the relaxation's first steps, and DFT finished it. No distortion of lower symmetry was looked for, except any that an order of spins or orbitals brings, so the crystal may be unstable against one.", "The values with spin–orbit coupling rest on a further run, with no atom moved. All the others leave it out.", "The hull is built from a list of measured and predicted phases of these elements, in the same method. Most of those were relaxed by a learned potential and then loosely by DFT, which in a few left the potential's cell as it was.", "In our tests the cohesive energies of 22 transition metals missed by 0.4 eV per atom on average, and a compound carries its elements' errors in proportion.", "A label such as Y1 counts that element's sites, in the structure's order.", "The formation energy is relative to hcp Y (ferromagnetic in r²SCAN+rVV10, unlike the real metal; the moments lower that metal by about 40 meV per Y atom), hcp Zn and trigonal Te.", "The gap in r²SCAN+rVV10 is typically 20 to 30% too narrow, by our tests.", "With spin–orbit coupling a gap in r²SCAN+rVV10 is usually too narrow, so it needn't be nearer the real one than the gap without."], "caution": "Some of these results are doubtful; see the notes after them.", "values": {"formation_energy_eV_per_atom": -1.316, "energy_above_hull_meV_per_atom": 40, "cohesive_energy_eV_per_atom": 4.23, "band_gap_eV": 1.28, "gap_is_direct": true, "least_direct_gap_eV": 1.28, "density_g_per_cm3": 5.36, "volume_Å3_per_atom": 33.36, "magnetic_order": "none", "formation_energy_with_spin_orbit_eV_per_atom": -1.307, "band_gap_with_spin_orbit_eV": 0.99, "least_direct_gap_with_spin_orbit_eV": 0.99, "dimensions_of_bonding": 3, "is_polar": false, "nearest_neighbours_Å": {"Zn–Te": 2.61, "Y–Te": 3.05}, "neighbours": {"Y1": "6 Te (4 at 3.06 and 2 at 3.08 Å) [YTe₆ octahedron, angles 87 to 93°]", "Y2": "6 Te (1 at 3.05, 3 at 3.06 and 2 at 3.09 Å) [YTe₆ octahedron]", "Zn": "4 Te (1 at 2.61 and 3 at 2.67 Å) [ZnTe₄ tetrahedron, angles 106 to 113°]", "Te1": "1 Zn at 2.67 Å and 3 Y (1 at 3.05 and 2 at 3.06 Å)", "Te2": "1 Zn at 2.61 Å and 3 Y at 3.06 Å", "Te3": "1 Zn at 2.67 Å and 3 Y (1 at 3.06, 1 at 3.08 and 1 at 3.09 Å)"}, "shortest_distances_of_other_pairs_Å": {"Y–Zn": 3.77}, "lowest_mixture_of_other_formulas": [{"formula": "Y2Te3", "space_group": "Fddd", "share_of_atoms": 0.714, "formation_energy_eV_per_atom": -1.685, "structure_is_from": "the Materials Project"}, {"formula": "ZnTe", "space_group": "F-43m", "share_of_atoms": 0.286, "formation_energy_eV_per_atom": -0.534, "structure_is_from": "the Materials Project"}], "energy_above_that_mixture_meV_per_atom": 40}, "structure": {"cell": {"a": 15.11, "b": 8.724, "c": 7.086}, "sites": [["Y", "4a", 0, 0, 0], ["Y", "4c", 0.2437, 0.25, 0.5037], ["Zn", "4c", 0.4124, 0.25, 0.8951], ["Te", "4c", 0.0762, 0.25, 0.7449], ["Te", "4c", 0.4116, 0.25, 0.2636], ["Te", "8d", 0.1674, 0.5051, 0.2475]], "relaxed_in": "r²SCAN+rVV10", "before_relaxation": {"source": "a guess, made by putting other elements into another crystal's structure, and relaxing or resizing it with learned potentials", "space_group": "Pnma", "cell": {"a": 15.207, "b": 8.845, "c": 7.106}, "sites": [["Y", "4a", 0, 0, 0], ["Y", "4c", 0.2395, 0.25, 0.4982], ["Zn", "4c", 0.4121, 0.25, 0.9018], ["Te", "4c", 0.0739, 0.25, 0.7451], ["Te", "4c", 0.4111, 0.25, 0.2694], ["Te", "8d", 0.1676, 0.5111, 0.2476]]}}, "notes_on_the_results": {"notes": ["Through its 6 Te, Y1 shares edges with 4 Y and 2 Zn, and corners with 4 Y (Y–Te–Y 129 to 130°) and 2 Zn. Through its 6 Te, Y2 shares edges with 2 Y and 1 Zn, and corners with 8 Y (Y–Te–Y 129 to 132°) and 4 Zn. Through its 4 Te, Zn shares edges with 3 Y, and corners with 6 Y.", "Another structure of this formula, one built by analogy in space group Fd-3m, lies 6 meV per atom above the crystal.", "The relaxed crystal is itself among the listed phases, one built by analogy with a form of Y₂ZnS₄.", "No moments survive from a start with parallel spins.", "The band gap is direct, at Γ.", "Its band edges weren't searched for again with spin–orbit coupling, so its gap with that may be too wide."], "on_the_method": {"known_error": "On compounds with a large volume per atom in our tests, it missed measured formation enthalpies by 0.06 eV per atom and volumes by 1.7% on average. Its competing phases and elements may have used any of our builds. Put on one zero, their energies agreed within 0.13 meV per atom in nine of ten, but about one magnetic run in fifty ended in another state."}}, "run_times": {"relaxation_and_ground_state": ["The learned potential PET-MAD, first guess at the structure, which DFT may not use (28 atoms): 13 s on 4 vCPUs (AMD EPYC).", "r²SCAN+rVV10 single point, 2 runs (28 atoms): 13 s (48 k-points) and 25 s (12 k-points, spin-polarised) on 16 vCPUs.", "r²SCAN+rVV10 single point (28 atoms, 8 k-points): 15 s on 4 vCPUs (AMD EPYC).", "r²SCAN+rVV10 relaxation (28 atoms, 12 k-points, 5 steps): 18 s on 16 vCPUs (AMD EPYC).", "r²SCAN+rVV10 single point with band energies, 2 runs (28 atoms, 12 k-points): 10 s (bands at 5 k-points) and 31 s (bands at 50 k-points) on 16 vCPUs (AMD EPYC).", "r²SCAN+rVV10+SOC single point with band energies (28 atoms, 8 k-points, bands at 12 k-points): 38 s on 16 vCPUs (AMD EPYC).", "Together these used 38 vCPU-minutes."]}}